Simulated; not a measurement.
{"formula": "Sr6Ni5O15", "space_group": "R32", "property": "surface energy and band edges", "of": {"face": "(0 1 -1 2)", "terminations": ["O, with NiO at 0.26 Å beneath it as cut", "O, with NiO at 0.26 Å beneath it as cut"]}, "method": {"name": "r²SCAN+U (U = 2.4 eV on Ni) on a slab", "program": "dft"}, "notes": ["The cut breaks 27.8 Sr–O (2.49 to 3.08 Å) and 9.3 Ni–O (1.86 to 1.95 Å) bonds per nm², for the two new faces together.", "The slab's two sides end in the same planes, but their atoms may lie differently, so its energy and stress are their means, and any pair of numbers has one for each.", "In the slab, the orbitals that have a U started from the crystal's own filling. The free atoms were slightly shaken. The outer ions' other fillings weren't searched, and one may lie lower.", "The slab is bare and stoichiometric. A learned potential (PET-OMat) chose its cut and starting positions, from which r²SCAN+U relaxed it.", "The remaining notes are on the crystal's structure and ground state.", "In our tests on oxides of divalent Mn or Ni, the gap in r²SCAN with a U was mostly too narrow, by up to 1.8 eV.", "r²SCAN+U can choose the wrong magnetic order, or give one to a crystal that really has none."], "caution": "Some of these results are doubtful; see the notes after them.", "values": {"mean_surface_energy_J_per_m2": null, "ionisation_energy_eV": null, "electron_affinity_eV": null}, "structure": {"cell": {"a": 9.435, "c": 12.535}, "sites": [["Sr", "9d", 0.3534, 0, 0], ["Sr", "9e", 0.6648, 0, 0.5], ["Ni", "3a", 0, 0, 0], ["Ni", "6c", 0, 0, 0.2091], ["Ni", "6c", 0, 0, 0.4046], ["O", "9e", 0.1507, 0, 0.5], ["O", "18f", 0.0101, 0.8508, 0.6872], ["O", "18f", 0.0193, 0.1643, 0.1232]], "relaxed_in": "r²SCAN+U (U = 2.4 eV on Ni)", "starting_structure": "a guess, made by putting other elements into another crystal's structure, and relaxing or resizing it with learned potentials", "slab": {"atoms": 78, "thickness_A": 14.9, "surface_cell": {"a": 6.87, "b": 9.44, "gamma": 90.0}}}, "ground_state": {"method": "r²SCAN+U", "program": "dft", "energy_above_hull_meV_per_atom": 9, "magnetic_order": "ferromagnetic", "kind_of_order_is_decided_in_this_method": false}, "notes_on_the_results": {"notes": ["Those differ slightly, which adds to the error of any difference between the runs, and can by itself fail a check.", "The slab, or the cell that it's set against, may not have kept the crystal's state of spins and orbitals, since the slab has under a quarter of that cell's gap. So its figures are unreliable, and none is given as a value.", "The remaining notes are on the crystal's structure and ground state.", "The magnetic order is undecided, since the lowest states are too close to rank with confidence.", "The gap depends on the order: in r²SCAN+U and on the same k-points, another state, with opposed spins and no net moment, has a gap that is 0.07 eV wider."], "on_the_method": {"known_error": "None applies, since it gives no value."}}, "run_times": {"this_property": ["The learned potential PET-OMat, first guess at the structure, which DFT may not use (26 atoms): 10 s on 4 vCPUs (AMD EPYC).", "The learned potential PET-OMat, screening and relaxations of candidate slabs, 4 runs: from 67 s (at most 96 atoms, 1 face) to 6.7 min (at most 200 atoms, 8 faces) on 16 vCPUs (AMD EPYC), summing to 12 min.", "r²SCAN+U single point, 15 runs (spin-polarised): from 23 s (26 atoms, 5×5×5 k-mesh) to 11 min (78 atoms, 48 k-points, cell with vacuum) on 16 vCPUs, summing to 53 min.", "r²SCAN+U single point, 3 runs (26 atoms, spin-polarised): from 44 s (36 k-points) to 85 s (45 k-points) on 4 vCPUs (AMD EPYC), summing to 3.2 min.", "r²SCAN+U relaxation in a fixed cell, 13 runs (spin-polarised): from 44 s (26 atoms, 36 k-points, 6 steps) to 26 min (78 atoms, 24 k-points, cell with vacuum, 16 steps) on 16 vCPUs (AMD EPYC), summing to 83 min.", "r²SCAN+U single point with band energies, 3 runs (spin-polarised, cell with vacuum): from 6.5 min (78 atoms, 25 k-points, bands at 20 k-points) to 14 min (130 atoms, 15 k-points, bands at 17 k-points) on 16 vCPUs (AMD EPYC), summing to 28 min.", "r²SCAN+U single point with band energies (26 atoms, 3×3×3 k-mesh, bands at 1 k-point, spin-polarised): 27 s on 4 vCPUs (AMD EPYC).", "HSE06 single point with band energies (26 atoms, 3×3×3 k-mesh, bands at 4 k-points, spin-polarised): 2.4 min on 16 vCPUs (AMD EPYC).", "HSE06 single point (78 atoms, 6 k-points, spin-polarised, cell with vacuum): 2.0 h on 32 vCPUs (AMD EPYC).", "HSE06 single point, 2 runs (52 atoms, 9 k-points, spin-polarised, cell with vacuum): 83 to 85 min each on 16 vCPUs (AMD EPYC).", "r²SCAN+U single point (78 atoms, 9 k-points, spin-polarised, cell with vacuum): 28 min on 16 vCPUs (AMD EPYC).", "Together these used 164 vCPU-hours.", "These runs were for 4 cuts of its faces together."]}}